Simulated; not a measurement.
{"formula": "LiSrMgAu2", "space_group": "I-4m2", "property": "Mössbauer parameters", "of": {"nucleus": "197Au"}, "method": {"name": "r²SCAN", "program": "dft", "known_error": "Those of linear gold(I) were 11 to 38% too small, and those of square-planar gold(III) up to 1.9 mm/s off, most of all where the measured one is near zero."}, "notes": ["Spin–orbit coupling is left out, which can move the gradients at and beside Au. In our tests it moved some heavy elements' by next to nothing, and Bi's in Bi₂Se₃ by over half.", "The line was fitted to shifts from −1.47 to +2.45 mm/s, so one outside that range may be further off."], "structure": {"cell": {"a": 4.227, "c": 12.683}, "sites": [["Li", "2a", 0, 0, 0], ["Sr", "2c", 0, 0.5, 0.25], ["Mg", "2b", 0, 0, 0.5], ["Au", "4f", 0, 0.5, 0.6379]], "relaxed_in": "r²SCAN", "starting_structure": "a calculated one from the Open Quantum Materials Database"}, "values": {"sites": {"Au": {"isomer_shift_mm_per_s": null, "quadrupole_splitting_mm_per_s": -2.57, "Vzz_1e21_V_per_m2": -23.4, "asymmetry": 0.49, "Vzz_axis": "along c (towards a neighbouring Au)"}}}, "ground_state": {"method": "r²SCAN", "program": "dft", "energy_above_hull_meV_per_atom": 0, "magnetic_order": "none"}, "notes_on_the_results": {"notes": ["The parameters are for atoms at rest. Velocities are for the γ ray of 77.3 keV. The splitting has the sign of eQVzz, for the ground level's tabulated quadrupole moment Q of +547 mb (Stone, IAEA, INDC(NDS)-0833, 2021).", "At Au the isomer shift comes out as +6.41 mm/s.", "By Löwdin's projections in the DFT code, Au's d orbitals hold 9.78 electrons, and dxy + dx²−y² − (dxz + dyz)/2 − dz² is +0.01, with z along the axis of Vzz. These counts move charge from anions to cations, so they compare only between sites with like neighbours, and to about 0.03 electron. A positive imbalance makes Vzz more positive, but uneven p orbitals, which aren't counted, often outweigh it.", "The isomer shift is against a source in Pt, from the density at the nucleus by a straight line that is fitted to the measured shifts of 12 sites. It misses those by nearly a fifth of their range, so the shift isn't given as a value."]}, "run_times": {"this_property": ["r²SCAN single point with electric field gradients (5 atoms, 4,000 k-points): 63 s on 4 vCPUs (Intel Xeon).", "r²SCAN single point with electric field gradients on a coarser k-mesh as a check (5 atoms, 1,728 k-points): 17 s on 4 vCPUs (Intel Xeon).", "r²SCAN single point (5 atoms, 800 k-points): 21 s on 4 vCPUs (Intel Xeon).", "Together these used 6.7 vCPU-minutes."]}}